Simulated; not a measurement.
{"formula": "Mg2Au9Zn", "space_group": "P4/mmm", "property": "optical response and colour of a metal", "method": {"name": "r²SCAN", "program": "dft", "known_error": "In our tests on 21 metals, its reflectance near 633 nm missed the measured one by 4 percentage points in the median, but by 19 to 28 in copper, TiN and AuAl₂, and in an earlier test by 38 in VN."}, "notes": ["The spectrum is that of independent particles, without local fields or spin–orbit coupling. The free electrons' damping isn't calculated, but taken as 0.1 eV. The transitions between bands are smeared by 0.1 eV, and their lifetimes, which would smooth peaks and dips, are left out.", "A reflectance is a flat surface's at normal incidence, and the colour is that of its mirror reflection in daylight. They and ε are means over polarisations. The film is free-standing and has that mean ε, and the sunlight is AM1.5G. The sphere is far smaller than the wavelength, and a value for a range is a mean over photon energy. The dip is the lowest clear local minimum from 390 to 750 nm, and its place is only rough.", "r²SCAN puts the filled d bands of Au too high, so any transitions from them begin too low, in a true metal by some tenths of an eV.", "The lowest plasmon is taken as the first energy at which ε₁ rises through zero with an ε₂ under 2, or under 5 if that zero is sharp."], "structure": {"cell": {"a": 4.092, "c": 12.254}, "sites": [["Mg", "2g", 0, 0, 0.3317], ["Au", "1c", 0.5, 0.5, 0], ["Au", "2e", 0, 0.5, 0.5], ["Au", "2h", 0.5, 0.5, 0.3317], ["Au", "4i", 0, 0.5, 0.1641], ["Zn", "1a", 0, 0, 0]], "relaxed_in": "r²SCAN", "starting_structure": "a calculated one from the Alexandria database"}, "values": {"unscreened_plasma_energy_of_free_electrons_eV": 7.87, "least_unscreened_plasma_energy_over_polarisations_eV": 7.72, "polarisation_of_plasmon_and_onset": "none, as they are those of the mean ε", "lowest_plasmon_eV": null, "interband_onset_eV": null, "reflectance_percent": {"450 nm": 51, "550 nm": 58, "633 nm": 74, "650 nm": 78}, "permittivity_at_633_nm": {"ε1": -9.9, "ε2": 6.2}, "dip_in_reflectance": {"wavelength_nm": 480, "reflectance_percent": 50}, "interband_ε2": {"0.5 eV": 67, "0.75 eV": 24, "1 eV": 11, "1.25 eV": 6.3, "1.5 eV": 4.3, "2 eV": 5.8, "3 eV": 9.5, "5 eV": 4.7}, "plasmonic_quality_−ε1/ε2_at_633_nm": 1.6, "colour_CIELAB": {"L*": 82, "a*": 9, "b*": 8, "C*": 12}, "sunlight_absorbed_by_an_opaque_piece_percent": 22, "daylight_through_a_10_nm_film_percent": 44, "width_of_hyperbolic_range_eV": 0.0, "absorption_of_a_small_sphere_in_water_um2_per_um3": {"400 to 700 nm": 25, "700 to 1350 nm": 1.4}, "mean_interband_ε2_from_800_to_2500_nm": 18}, "ground_state": {"method": "r²SCAN", "program": "dft", "energy_above_hull_meV_per_atom": 23, "magnetic_order": "none"}, "notes_on_the_results": {"notes": ["The free electrons' plasma energy is 7.87 eV (7.9 across c and 7.7 along c). The mean ε₁ first rises through zero at 6.14 eV, but with an ε₂ of 3.7 that is too damped to count as a plasmon. With such a loss a zero counts only if its width is under a fifth of its energy, and this one's width is more than that energy. The mean ε has no plasmon up to 23 eV.", "Up to 8 eV, the mean ε₂ of the transitions between bands has a local peak of 11 at 2.8 eV. It is already over 1 at 0.3 eV, the lowest energy that is looked at, so no onset is given.", "The absorption of a small sphere of it in water has no strong, clear peak between 0.5 and 5 eV, but rises to 89 μm² per μm³ by 5 eV. The sphere's plasmon needs ε₁ near −3.5 and a small ε₂.", "From 6.10 eV to 6.25 eV, ε₁ is negative for one polarisation and positive for another, and that is the widest of several such stretches. But to count as hyperbolic it has to be larger in size than ε₂ in both, and no such range is 0.05 eV wide. Within that stretch it comes nearest at 6.16 eV, where ε is 0.07 + 3.7i across c and −0.07 + 3.8i along c."]}, "run_times": {"this_property": ["r²SCAN single point with independent-particle optics (12 atoms, 288 k-points, 167 bands, k·p interpolation between the k-points): 2.6 min on 4 vCPUs (Intel Xeon)."]}}